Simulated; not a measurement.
{"formula": "BaLa2O4", "space_group": "Fd-3m", "property": "point defect", "of": {"defect": "K on Ba's site"}, "method": {"name": "r²SCAN supercell at one k-point, searched from several starting structures in PBEsol, corrected for its size, and set against HSE06's band edges", "program": "VASP 6.6.1, with our DFT code for the band edges and the permittivity, and pydefect 0.10.1 for the correction", "known_error": "Twenty-four acceptors' levels were 0.26 eV from measured ones on average, and mostly too deep; formation energies were 0.5 eV off for Schottky and Frenkel pairs, nearly all in halides, and a like calculation of neutral oxygen vacancies was 0.8 eV off."}, "notes": ["This K has no valence electron left to give once the defect's charge is −1, so at +1 the further holes are on the host's atoms. Only the nearest neighbours are listed, so longer bonds may be left out.", "The remaining notes are on the crystal's structure and ground state.", "The gap in r²SCAN is typically 20 to 30% too narrow, by our tests."], "caution": "Some of these results are doubtful; see the notes after them.", "values": {"stable_charges": null, "transition_levels": null, "formation_energy_with_fermi_level_at_valence_band_top_eV": null, "formation_energy_with_fermi_level_in_mid_gap_eV": null}, "structure": {"origin_choice": 2, "cell": {"a": 10.492}, "sites": [["Ba", "8a", 0.125, 0.125, 0.125], ["La", "16d", 0.5, 0.5, 0.5], ["O", "32e", 0.2679, 0.2679, 0.2679]], "relaxed_in": "r²SCAN", "starting_structure": "a calculated one from the Materials Project"}, "ground_state": {"method": "r²SCAN", "program": "our DFT code", "energy_above_hull_meV_per_atom": 22, "magnetic_order": "none"}, "notes_on_the_results": {"notes": ["Charges from +3 to −1 were calculated, in a supercell of 56 atoms whose images lie 10.5 Å apart. There, at one mean-value k-point, away from Γ, VASP relaxed 17 defect structures with PBEsol, and then, with r²SCAN, the best at each charge that the defect held. A relaxation stops, often at its first step in the second functional, once it is predicted to gain under 4 meV more in the first or 8 meV in the second, and that gain is counted. One that runs out of steps may have up to 50 meV left. The size correction (after Kumagai and Oba) uses a static permittivity of 18.3.", "The band edges are HSE06's, by our DFT code, 4.8 eV apart. Aligned by the mean electrostatic potential, HSE06's valence-band top lies 0.66 eV below r²SCAN's, and its conduction-band bottom 0.15 eV above r²SCAN's, whose gap is 4.02 eV with the supercell's settings. Unless it is said below, a deep level stays put while those edges move, so its depth changes by that edge's shift.", "The defect's levels aren't settled, since at a charge of +2 the whole cell rearranged. Started from the same rearrangement, the perfect supercell gains nothing that matters in PBEsol, so the rearrangement is the defect's own, and reaches too far for this cell.", "The study goes on without counting those runs of the defect, so none of the numbers below is settled. That leaves no calculated state at a charge of +2, though one there may be stable. It may lie far lower, so any formation energy below may be far too high, and any charge beyond those that were calculated is a guess. As the Fermi level rises through the gap, the defect's charge goes from +1 to 0, then −1. (+1/0) isn't settled: it comes out 0.06 eV above the valence-band top and 4.77 eV below the conduction-band bottom, but would move towards the trapped hole's level by as much as that one is too deep. The crossing (+1/−1) doesn't depend on that, and lies 0.48 eV above the valence-band top. (0/−1) lies 0.91 eV above the valence-band top and 3.93 eV below the conduction-band bottom: its hole traps itself on a single O (one with 1 K and 3 La neighbours). That comes from the closed shell's own orbital, counted from the band edge, which avoids the self-interaction that spreads such a carrier. This level moves with that edge, so HSE06's shift is no part of its depth. A missing state could only deepen the acceptor level.", "At a charge of −1, it has 4 O at 2.69 Å, where Ba had 4 O at 2.60 Å. At a charge of +1, it has 3 O at 2.63 Å, where Ba had 4 O at 2.60 Å (of which 1 O is now 3.80 Å away), and one O atom has moved 1.7 Å off its site, and two O have formed a bond of 1.51 Å. At a charge of 0 the defect has the trapped hole. 62% of its orbital is on one O, with 15% on another O and 12% on one La, up to 4.6 Å away. The first O's 3 bonds to La, of 2.38 Å, change by between −0.05 and +0.25 Å, and its bond to K, of 2.70 Å, hardly changes. The O moves 0.22 Å relative to those neighbours.", "Formation energy, not settled: 0.11 eV with the Fermi level in mid-gap (1.56 eV at the valence-band top and −2.30 eV at the conduction-band bottom), under the conditions of growth that favour the defect most, with chemical potentials, counted from the elements at 0 K, of −1.70 eV for K and −4.42 eV for Ba, in equilibrium with O₂ gas at 1000 K and 1 bar, solid BaO from the Materials Project, solid La₂O₃ from the Materials Project and solid KLaO₂ from the Materials Project. Where the energy is below zero, the defect would form until it had moved the Fermi level. These energies put the crystal 9 meV per atom above its competing phases of other formulas, which is within the functional's error, so it is taken as level with them, which narrows the chemical potentials' range or fixes them.", "At a charge of 0 the defect can capture an electron from the conduction-band bottom, which frees 3.93 eV. Its luminescence isn't settled, since its levels aren't, so these numbers are only for information. The atoms then move, by 3.0 amu^½ Å in mass-weighted distance, and give 0.98 eV to phonons, so the emission peaks at 2.95 eV. Of that relaxation, 0.39 eV is the correction for the cell's size, mostly for the ions' polarisation beyond it. The motion and its forces are only those within the cell. By the forces that set off that motion, the phonons' mean energy is 42 meV, and so the Huang–Rhys factor is 23. That makes the band 0.48 eV wide at half its height in the cold, and 0.58 eV at 300 K. The two states' parabolas cross 2.2 eV up, which is the classical barrier to capture without light. Any error in HSE06's gap passes into these energies.", "At a charge of +2 at least one starting structure didn't settle, or rearranged the whole cell, and is left out. Much of the conduction-band bottom lies on La, whose 4f levels r²SCAN misplaces, so the defect's levels are less sure than usual.", "These further numbers aren't settled. A state at a charge of +2 isn't counted, since the whole cell rearranged. If it is counted, then by r²SCAN's own states, at +3, +2, +1, 0 and −1, without the trapped one, (+2/0) lies 0.67 eV above the valence-band top.", "The remaining notes are on the crystal's structure and ground state.", "The crystal lies 22 meV per atom above another structure of this formula, one from the Materials Project in space group Pnma."]}, "run_times": {"this_property": ["Our DFT code, r²SCAN single point (14 atoms, 3×3×3 k-mesh): 4 s on 4 vCPUs (Intel Xeon 6975P-C).", "Our DFT code, HSE06 single point with band energies (14 atoms, 16 k-points, bands at 1 k-point): 26 s on 16 vCPUs (AMD EPYC).", "Our DFT code, r²SCAN single point with band energies (14 atoms, 4×4×4 k-mesh, bands at 4 k-points): 9 s on 4 vCPUs (AMD EPYC).", "Our DFT code, r²SCAN DFPT Γ-point phonons, permittivity and Born charges with their ground state (14 atoms, 3×3×3 k-mesh, further k-points of its own for the field's response): 16 s on 16 vCPUs (AMD EPYC).", "pydefect, finite-size charge corrections, 24 runs: 2 to 3 s each on 4 vCPUs (AMD EPYC), summing to 57 s.", "Its runs, timed or not, include those on the perfect crystal, and any on an element, but not those behind its hull of competing phases."]}}